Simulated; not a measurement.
{"formula": "NbAu4Zn3", "space_group": "P4/mmm", "property": "Mössbauer parameters", "of": {"nucleus": "197Au"}, "method": {"name": "r²SCAN", "program": "dft", "known_error": "Those of linear gold(I) were 11 to 38% too small, and those of square-planar gold(III) up to 1.9 mm/s off, most of all where the measured one is near zero."}, "notes": ["Spin–orbit coupling is left out, which can move the gradients at and beside Au. In our tests it moved some heavy elements' by next to nothing, and Bi's in Bi₂Se₃ by over half.", "The line was fitted to shifts from −1.47 to +2.45 mm/s, so one outside that range may be further off."], "caution": "Some of these results are doubtful; see the notes after them.", "values": {"sites": {"Au1": {"isomer_shift_mm_per_s": null, "quadrupole_splitting_mm_per_s": -0.28, "Vzz_1e21_V_per_m2": -2.6, "asymmetry": 0, "Vzz_axis": "along c"}, "Au2": {"isomer_shift_mm_per_s": null, "quadrupole_splitting_mm_per_s": 0.8, "Vzz_1e21_V_per_m2": 7.51, "asymmetry": 0, "Vzz_axis": "along c"}}}, "structure": {"cell": {"a": 2.99, "c": 14.398}, "sites": [["Nb", "1a", 0, 0, 0], ["Au", "2h", 0.5, 0.5, 0.1373], ["Au", "2h", 0.5, 0.5, 0.3789], ["Zn", "1b", 0, 0, 0.5], ["Zn", "2g", 0, 0, 0.2573]], "relaxed_in": "r²SCAN", "starting_structure": "a calculated one from the Alexandria database"}, "ground_state": {"method": "r²SCAN", "program": "dft", "energy_above_hull_meV_per_atom": 11, "magnetic_order": "none"}, "notes_on_the_results": {"notes": ["The parameters are for atoms at rest. Velocities are for the γ ray of 77.3 keV. The splitting has the sign of eQVzz, for the ground level's tabulated quadrupole moment Q of +547 mb (Stone, IAEA, INDC(NDS)-0833, 2021). A site's number counts its element's sites in the structure's order.", "At Au1 the isomer shift comes out as +3.32 mm/s.", "At Au1, a coarser mesh of k-points changes the quadrupole splitting by 0.02 mm/s.", "At Au2 the isomer shift comes out as +1.97 mm/s.", "By Löwdin's projections in the DFT code, Au1's d orbitals hold 9.66 electrons, and dxy + dx²−y² − (dxz + dyz)/2 − dz² is +0.02, with z along the axis of Vzz; Au2's d orbitals hold 9.79 electrons, and dxy + dx²−y² − (dxz + dyz)/2 − dz² is 0.00, with z along the axis of Vzz. These counts move charge from anions to cations, so they compare only between sites with like neighbours, and to about 0.03 electron. A positive imbalance makes Vzz more positive, but uneven p orbitals, which aren't counted, often outweigh it.", "The isomer shift is against a source in Pt, from the density at the nucleus by a straight line that is fitted to the measured shifts of 12 sites. It misses those by nearly a fifth of their range, so the shift isn't given as a value."]}, "run_times": {"this_property": ["r²SCAN single point with electric field gradients (8 atoms, 2,888 k-points): 65 s on 4 vCPUs (Intel Xeon).", "r²SCAN single point with electric field gradients on a coarser k-mesh as a check (8 atoms, 1,350 k-points): 48 s on 4 vCPUs (Intel Xeon).", "r²SCAN single point (8 atoms, 676 k-points): 29 s on 4 vCPUs (AMD EPYC).", "Together these used 9.5 vCPU-minutes."]}}